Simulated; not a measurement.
{"formula": "Na2Cu4S3", "space_group": "C2/m", "property": "point defect", "of": {"defect": "Na on Cu's site", "site": ["Cu", "4i", 0.475, 0, 0.8676]}, "method": {"name": "HSE06 supercell at one k-point, with the atoms held where r²SCAN left them after a search in PBEsol, and corrected for its size", "program": "VASP 6.6.1, with our DFT code for the band gap and the permittivities, and pydefect 0.10.1 for the correction"}, "notes": ["An electron that might trap itself beside it wasn't sought. Only the nearest neighbours are listed, so longer bonds may be left out.", "The remaining notes are on the crystal's structure and ground state.", "r²SCAN puts Cu's and Ag's filled d levels too high, so such a compound's gap is typically 0.6 to 1.1 eV too narrow, and can close."], "values": {"host_band_gap_eV": 0.78, "stable_charges": [0], "transition_levels": []}, "structure": {"cell": {"a": 15.959, "b": 3.798, "c": 10.198, "beta": 107.92}, "sites": [["Na", "4i", 0.1688, 0, 0.3423], ["Na", "4i", 0.3122, 0, 0.1573], ["Cu", "4i", 0.0896, 0, 0.0079], ["Cu", "4i", 0.0863, 0, 0.5869], ["Cu", "4i", 0.475, 0, 0.8676], ["Cu", "4i", 0.4843, 0, 0.6178], ["S", "4i", 0.0282, 0, 0.7722], ["S", "4i", 0.3355, 0, 0.8859], ["S", "4i", 0.3509, 0, 0.4554]], "relaxed_in": "r²SCAN", "starting_structure": "a measured one from the Crystallography Open Database"}, "ground_state": {"method": "r²SCAN", "program": "our DFT code", "energy_above_hull_meV_per_atom": 19, "magnetic_order": "none"}, "notes_on_the_results": {"notes": ["Charges from +2 to −2 were calculated, in a supercell of 54 atoms whose images lie 9.8 Å apart. There, at one mean-value k-point, away from Γ, VASP relaxed 18 defect structures with PBEsol, and then, with r²SCAN, the best at each charge that the defect held. A relaxation stops, often at its first step in the second functional, once it is predicted to gain under 4 meV more in the first or 8 meV in the second, and that gain is counted. One that runs out of steps may have up to 50 meV left. The size correction (after Kumagai and Oba) uses a static permittivity of 10.3 to 16.0 by axis, from our DFT code's perturbation theory with r²SCAN. That functional gives this crystal a direct gap of only 0.13 eV, so the permittivity is a rough one, from a coarse k-mesh that avoids the points of high symmetry. Of three sites it is on the one that is lowest at a charge of 0, by 0.06 and 0.09 eV in PBEsol. Its other charges were started only there, and on another site its levels may differ. Of the four sites that Cu has, only three were calculated.", "VASP then ran HSE06 on two of the defect's structures and on the perfect cell, with the atoms held. Those are the states that were stable in r²SCAN or might become so, and the hybrid hasn't tested any other charge. The valence-band top is the perfect cell's highest level, moved by r²SCAN's step from its k-point to the true top, and the gap of 0.8 eV is HSE06's by our DFT code.", "The defect is neutral at every Fermi level, with no level found in the gap. No positive state was found to be stable in the gap. No negative state was found to be stable in the gap (though the crossing (0/−2) lies only 0.33 eV inside the conduction band).", "Counting from the valence-band top, the study from r²SCAN's energies, in the same gap, has no level in the gap.", "At a charge of 0, it has 4 S at 2.55 to 3.05 Å and 6 Cu at 2.70 to 2.87 Å, where Cu had 3 S at 2.29 to 2.40 Å and 6 Cu at 2.57 to 2.72 Å."], "on_the_method": {"known_error": "This sort of defect wasn't checked systematically, but donors' levels deeper than 0.1 eV were 0.3 eV from measured ones on average, and anion vacancies' 0.5 eV."}}, "run_times": {"this_property": ["Our DFT code, r²SCAN single point (18 atoms, 36 k-points): 15 s on 4 vCPUs (AMD EPYC).", "Our DFT code, HSE06 single point, 2 runs (18 atoms, 60 k-points): 3.0 to 3.8 min each on 16 vCPUs (AMD EPYC).", "Our DFT code, HSE06 single point with band energies (18 atoms, 60 k-points, bands at 5 k-points): 6.9 min on 16 vCPUs (AMD EPYC).", "Our DFT code, r²SCAN single point with band energies (18 atoms, 60 k-points, bands at 4 k-points): 18 s on 4 vCPUs (AMD EPYC).", "Our DFT code, r²SCAN DFPT permittivity and Born charges with their ground state (18 atoms, 36 k-points): 5.8 min on 16 vCPUs (AMD EPYC).", "Our DFT code, r²SCAN DFPT Γ-point phonons with their ground state (18 atoms, 36 k-points): 30 min on 16 vCPUs (AMD EPYC).", "pydefect, finite-size charge corrections, 16 runs: 2 to 3 s each on 4 vCPUs, summing to 43 s.", "Its runs, timed or not, include those on the perfect crystal, and the semilocal search for the defect's structures."]}}